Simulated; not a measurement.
{"formula": "HfZrO4", "space_group": "P-4m2", "property": "point defect", "of": {"defect": "Al on Zr's site"}, "method": {"name": "DD-RSH-CAM supercell at one k-point, with the atoms held where r²SCAN left them after a search in PBEsol, and corrected for its size", "program": "VASP 6.6.1, with our DFT code for the band gap and the permittivities, and pydefect 0.10.1 for the correction", "known_error": "Four deep acceptors' levels were 0.4 to 1.2 eV deeper than measured."}, "notes": ["Charges from +1 to −1 were calculated, in a supercell of 60 atoms whose images lie 9.6 Å apart. There, at one mean-value k-point, away from Γ, VASP relaxed eight defect structures with PBEsol, and then, with r²SCAN, the best at each charge that the defect held. A relaxation stops, often at its first step in the second functional, once it is predicted to gain under 4 meV more in the first or 8 meV in the second, and that gain is counted. One that runs out of steps may have up to 50 meV left. The size correction (after Kumagai and Oba) uses a static permittivity of 17 to 104 by axis.", "VASP then ran DD-RSH-CAM on three of the defect's structures and on the perfect cell, with the atoms held. Those are the states that were stable in r²SCAN or might become so, and the hybrid hasn't tested any other charge. The valence-band top is the perfect cell's highest level, moved by r²SCAN's step from its k-point to the true top, and the gap of 6.9 eV is DD-RSH-CAM's by our DFT code. These values leave out spin–orbit coupling, which hardly changes the ground state's gap. DD-RSH-CAM's share of exact exchange falls from 100% at short range to 20% at long range, which is the inverse of the crystal's electronic permittivity, and is half way between at 0.3 Å. Where a band edge is made of d levels whose shell isn't full, DD-RSH-CAM's gap can be far too wide: by 1 to 3 eV in the monoxides from MnO to NiO (Liu et al., 2020, J. Phys.: Condens. Matter 32, 015502). In our tests it is 0.7 eV too wide in TiO₂, whose shell is empty, and in LiCoO₂, whose cobalt has no moment, it is 6.5 eV where HSE06 gives 4.2.", "This Al has no valence electron left to give once the defect's charge is −1, so at +1 the further holes are on the host's atoms, some of which may have formed a new bond. Only the nearest neighbours are listed, so longer bonds may be left out.", "The remaining notes are on the crystal's structure and ground state.", "The gap in r²SCAN is typically 20 to 30% too narrow, by our tests."], "caution": "Some of these results are doubtful; see the notes after them.", "values": {"host_band_gap_eV": 6.94, "stable_charges": [1, -1], "transition_levels": [{"charges": "+1/-1", "above_valence_band_eV": 2.09, "below_conduction_band_eV": 4.85}]}, "structure": {"cell": {"a": 3.589, "c": 5.215}, "sites": [["Hf", "1a", 0, 0, 0], ["Zr", "1c", 0.5, 0.5, 0.5], ["O", "2g", 0, 0.5, 0.1951], ["O", "2g", 0, 0.5, 0.6979]], "relaxed_in": "r²SCAN", "starting_structure": "an ordered model of a disordered alloy, made by putting other elements into a structure from the Materials Project or the Crystallography Open Database and relaxing it with the learned potential PET-OMat"}, "ground_state": {"method": "r²SCAN", "program": "our DFT code", "energy_above_hull_meV_per_atom": 38, "magnetic_order": "none"}, "notes_on_the_results": {"notes": ["As the Fermi level rises through the gap, the defect's charge goes from +1 to −1. (+1/−1) lies 2.09 eV above the valence-band top and 4.85 eV below the conduction-band bottom. It takes more than one electron at once (negative U), and there the charge 0 lies 0.52 eV higher.", "Counting from the valence-band top, the study from r²SCAN's energies, in HSE06's gap of 6.0 eV, has (+1/−1) at 1.32 eV. That puts (+1/−1) 4.64 eV below HSE06's conduction-band bottom.", "At a charge of −1, it has 4 O at 1.85 Å, where Zr had 8 O at 2.07 to 2.40 Å (of which 4 O are now 2.65 Å away). At a charge of +1, it has 6 O at 1.81 to 2.52 Å, where Zr had 8 O at 2.07 to 2.40 Å (of which 2 O are now 2.78 to 2.84 Å away), and lies 0.6 Å off the site, and one O atom has moved 1.2 Å off its site.", "At a charge of +1, DD-RSH-CAM leaves a force of 1.3 eV/Å, net of any in the perfect cell, on an atom, so that state might gain up to some tenths of an eV by relaxing."]}, "run_times": {"this_property": ["Our DFT code, r²SCAN DFPT permittivity and Born charges with their ground state (6 atoms, 150 k-points, further k-points of its own for the field's response): 7 s on 4 vCPUs (AMD EPYC).", "Our DFT code, RPA@r²SCAN dielectric matrix at one q-point with its ground state (6 atoms, 8 k-points, 603 empty bands, 150 eV screening cutoff): 6 s on 4 vCPUs (AMD EPYC).", "Our DFT code, DD-RSH-CAM single point (6 atoms, 72 k-points): 11 s on 16 vCPUs (AMD EPYC).", "Our DFT code, DD-RSH-CAM's screened stand-in single point with band energies (6 atoms, 72 k-points, bands at 2 k-points): 18 s on 16 vCPUs (AMD EPYC).", "Our DFT code, r²SCAN single point (6 atoms, 150 k-points): 4 s on 4 vCPUs (AMD EPYC).", "Our DFT code, HSE06 single point with band energies (6 atoms, 72 k-points, bands at 2 k-points): 11 s on 16 vCPUs (AMD EPYC).", "Our DFT code, r²SCAN single point with band energies (6 atoms, 256 k-points, bands at 4 k-points): 5 s on 4 vCPUs (AMD EPYC).", "Our DFT code, r²SCAN DFPT Γ-point phonons, permittivity and Born charges with their ground state (6 atoms, 150 k-points, further k-points of its own for the field's response): 18 s on 4 vCPUs (AMD EPYC).", "pydefect, finite-size charge corrections, 9 runs: 2 to 3 s each on 4 vCPUs (AMD EPYC), summing to 22 s.", "Its runs, timed or not, include those on the perfect crystal, and the semilocal search for the defect's structures."]}}